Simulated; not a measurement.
{"formula": "Na3Fe2PdO6", "space_group": "C2/m", "property": "magnetic ground state among collinear orders", "method": {"name": "r²SCAN+U (U = 2.5 eV on Fe)", "program": "dft", "known_error": "On oxides and halides with a U in our tests, it told rightly whether a magnet has a net moment or is an antiferromagnet in 158 of 184, missed measured ordered moments by 0.3 μB on average, and gave an order to 10 of 11 that really have none. Its competing phases and elements may have used any of our builds. Put on one zero, their energies agreed within 0.13 meV per atom in nine of ten, but about one magnetic run in fifty ended in another state."}, "notes": ["The moments are spins alone, and a site's is that within a sphere whose radius is about 0.4 of its atom's shortest bond.", "A label such as O1 counts that element's sites, in the structure's order."], "caution": "Some of these results are doubtful; see the notes after them.", "values": {"magnetic_order": "antiferromagnetic", "kind_of_order_is_decided_in_this_method": true, "net_moment_μB_per_formula_unit": 0.0, "site_moments_μB": {"Fe": [3.98, -3.98], "Pd": [0.54, -0.54], "O1": [0.38, -0.38]}, "list_of_orders": [{"order": "the ground state's order (spins opposed in none of the Fe–Fe pairs at 2.96 Å, all of the Fe–Pd pairs at 3.05 Å, none at 3.08 Å, all at 5.59 Å and all of the Fe–Fe pairs at 5.69 Å)", "energy_meV_per_magnetic_atom": -11.7}, {"order": "spins opposed in none of the Fe–Fe pairs at 2.96 Å, all of the Fe–Pd pairs at 3.05 Å, none at 3.08 Å, none at 5.59 Å and none of the Fe–Fe pairs at 5.69 Å", "energy_meV_per_magnetic_atom": -11.5}, {"order": "spins opposed in none of the Fe–Fe pairs at 2.96 Å, none of the Fe–Pd pairs at 3.05 Å, none at 3.08 Å, all at 5.59 Å and all of the Fe–Fe pairs at 5.69 Å", "energy_meV_per_magnetic_atom": -1.3}, {"order": "parallel spins", "energy_meV_per_magnetic_atom": 0}, {"order": "spins opposed in all of the Fe–Fe pairs at 2.96 Å, half of the Fe–Pd pairs at 3.05 Å, half at 3.08 Å, half at 5.59 Å and none of the Fe–Fe pairs at 5.69 Å", "energy_meV_per_magnetic_atom": 14.7}, {"order": "Fe opposed to Pd (spins opposed in none of the Fe–Fe pairs at 2.96 Å, all of the Fe–Pd pairs at 3.05 Å, all at 3.08 Å, all at 5.59 Å and none of the Fe–Fe pairs at 5.69 Å)", "energy_meV_per_magnetic_atom": 22}]}, "structure": {"cell": {"a": 5.407, "b": 9.059, "c": 5.678, "beta": 110.19}, "sites": [["Na", "2a", 0, 0, 0], ["Na", "4g", 0, 0.3358, 0], ["Fe", "4h", 0, 0.1632, 0.5], ["Pd", "2d", 0, 0.5, 0.5], ["O", "4i", 0.2121, 0, 0.7193], ["O", "8j", 0.2354, 0.3307, 0.6986]], "relaxed_in": "r²SCAN+U (U = 2.5 eV on Fe)", "starting_structure": "a calculated one from the Alexandria database"}, "ground_state": {"method": "r²SCAN+U", "program": "dft", "energy_above_hull_meV_per_atom": 36}, "notes_on_the_results": {"notes": ["By their coarse meshes of k-points, the list's energies can be several meV off.", "Spins are parallel out to 2.96 Å, and opposed in all of the Fe–Pd pairs at 3.05 Å and in none at 3.08 Å.", "This is the lowest state found from 19 collinear starts. The list's distances and energies, per Fe or Pd atom, are from rougher runs with fewer k-points, on the structure relaxed from parallel spins. With the two compared states relaxed and with the full k-points, this state lies 12.6 meV per Fe or Pd atom below parallel spins. The list leaves out further states, from +11.8 up.", "The crystal has moments on Pd, which has no U, and in our tests on such compounds the gap in r²SCAN+U was typically a third of HSE06's."]}}